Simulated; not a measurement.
{"formula": "Er(OH)3", "space_group": "P6_3/m", "property": "surface energy and band edges", "of": {"face": "(1 0 -1 0)", "termination": "O, with 2 H at 0.29 Å beneath it as cut"}, "method": {"name": "r²SCAN on a slab, with HSE06 for the band edges that are marked so", "program": "our DFT code", "known_error": "In our tests on ten faces, ionisation energies were on average 0.4 eV off in HSE06 and 0.8 in r²SCAN, and up to 1.1 and 1.7 too low (MgO), and seven faces' affinities 0.3 and 0.4 eV off on average, and up to 0.9 and 1.2; the surface energy is untested."}, "notes": ["The band edges leave out the 4f levels of Er, which may really lie in the gap and set the ionisation energy or the affinity.", "The slab is bare and stoichiometric. A learned potential (PET-OMat) chose its cut and starting positions, from which r²SCAN relaxed it, with its middle held. A reconstruction may have been missed.", "The remaining notes are on the crystal's structure and ground state.", "Er is calculated as trivalent, with its 4f electrons held in the core, so their moment and levels are left out. Its PAW file is pslibrary's, regenerated with an added f projector that was set by agreement with VASP.", "The gap in r²SCAN is usually too narrow, but the 4f levels that are left out, above all Pr's and Tb's, can really lie inside a wide gap, and make the real one narrower still."], "caution": "The crystal's structure or ground state is in some doubt; see the notes after the results.", "values": {"surface_energy_J_per_m2": 0.36, "ionisation_energy_eV": 5.8, "electron_affinity_eV": 1.42, "ionisation_energy_hse06_eV": 6.58, "electron_affinity_hse06_eV": 1.07, "gap_at_face_eV": 4.37, "tensile_surface_stress_averaged_over_directions_N_per_m": 0.7, "outer_atoms_move_out_from_slab_middle_A": {"O": -0.01}}, "structure": {"cell": {"a": 6.216, "c": 3.474}, "sites": [["Er", "2c", "1/3", "2/3", 0.25], ["O", "6h", 0.3968, 0.0848, 0.25], ["H", "6h", 0.277, 0.1397, 0.25]], "relaxed_in": "r²SCAN", "starting_structure": "a measured one from the Crystallography Open Database", "slab": {"atoms": 42, "thickness_A": 16.1, "surface_cell": {"a": 3.47, "b": 6.22, "gamma": 90.0}}}, "ground_state": {"method": "r²SCAN", "program": "our DFT code", "energy_above_hull_meV_per_atom": 0, "magnetic_order_without_4f_moments": "none"}, "notes_on_the_results": {"notes": ["The cut breaks 9.3 Er–O (2.43 Å) bonds per nm², besides 18.5 H···O (2.30 Å) hydrogen bonds, for the two new faces together.", "The remaining notes are on the crystal's structure and ground state.", "Learned potentials relaxed some other structures of this formula and put them higher, and DFT didn't calculate them, so one may still be lower."]}, "run_times": {"this_property": ["The learned potential PET-OMat, first guess at the structure, which DFT may not use (14 atoms): 12 s on 4 vCPUs (AMD EPYC).", "The learned potential PET-OMat, screening and relaxations of candidate slabs, 3 runs (at most 128 atoms): from 2.9 min (1 face) to 8.4 min (12 faces) on 16 vCPUs (AMD EPYC), summing to 15 min.", "Our DFT code, r²SCAN relaxation in a fixed cell, 6 runs (cell with vacuum): from 12 s (28 atoms, 15 k-points, 6 steps) to 32 s (84 atoms, 9 k-points, 8 steps) on 16 vCPUs, summing to 2.2 min.", "Our DFT code, r²SCAN single point, 6 runs: from 8 s (14 atoms, 120 k-points) to 22 s (56 atoms, 4 k-points, cell with vacuum) on 4 vCPUs (AMD EPYC), summing to 74 s.", "Our DFT code, r²SCAN single point, 6 runs (cell with vacuum): from 9 s (42 atoms, 24 k-points) to 20 s (84 atoms, 12 k-points) on 16 vCPUs (AMD EPYC), summing to 87 s.", "Our DFT code, r²SCAN single point with band energies, 3 runs (cell with vacuum): from 17 s (42 atoms, 24 k-points, bands at 28 k-points) to 36 s (84 atoms, 12 k-points, bands at 20 k-points) on 16 vCPUs (AMD EPYC), summing to 86 s.", "Our DFT code, r²SCAN single point with band energies, 2 runs (14 atoms, bands at 1 k-point): 7 s (54 k-points) and 7 s (96 k-points) on 4 vCPUs (AMD EPYC).", "Our DFT code, HSE06 single point, 4 runs: from 11 s (14 atoms, 54 k-points) to 7.1 min (56 atoms, 8 k-points, cell with vacuum) on 16 vCPUs (AMD EPYC), summing to 14 min.", "Together these used 9.1 vCPU-hours.", "These runs were for 3 cuts of its faces together."]}}